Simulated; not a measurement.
{"conductor": "Ru (hcp)", "grain_boundary": "asymmetric 22° boundary (10 -9 -1 7)/(5 -11 6 7)", "guest": "O", "series": ["One O atom in each repeat of the asymmetric 22° boundary (10 -9 -1 7)/(5 -11 6 7) of Ru (hcp)"], "method_of_the_energies": "Plane-wave PAW DFT in our DFT code, at 0 K, without vibrations or spin–orbit coupling. The periodic cell has 272 atoms, and two boundaries about 16 Å apart, which an inversion makes alike. r²SCAN relaxed its atoms (to 0.015 eV/Å, on a coarser mesh, and without the program's test for saddles) and its third vector. The energies are single points on a mesh of 18 k-points in the whole zone, in a single layer along the normal, with a Gaussian smearing of 0.15 eV extrapolated to none, and with the search for lower electronic states on. Those in PBEsol and RPBE are on r²SCAN's structures, scaled evenly to each method's own bulk volume. The plane waves fade out smoothly around 540 eV in r²SCAN, 510 eV in PBEsol and 510 eV in RPBE. The segregation energy is the cost of moving the guest to the boundary from the perfect crystal, so a negative one favours the boundary. In the perfect crystal the guest has the lowest of 3 forms that r²SCAN relaxed, in holes that a learned potential proposed or in an atom's place. That cell is fixed, and has 144 sites and 66 k-points. Any of the host's atoms that are gained or lost count at the bulk's energy. The clean boundary has the same cutoffs and k-points.", "method_of_the_resistance": "Landauer transmission at zero bias between two semi-infinite perfect crystals, from plane-wave PAW DFT in our DFT code, in r²SCAN, PBEsol and LAK (the meta-GGA of Lebeda, Aschebrock and Kümmel), all on one structure. The junction's potential comes from a slab of 400 atoms, with about 15 Å or more of each crystal, k-points that span 38 Å or more, a Gaussian smearing of 0.1 eV and no search for lower electronic states. Each crystal's potential comes from a bulk run of its own. The plane waves fade out smoothly around 540 eV in r²SCAN, 510 eV in PBEsol and 570 eV in LAK. The conductance per area, G, is averaged over the electrons' energies at 300 K, with the atoms at rest, and is summed over 50 inequivalent k-points in r²SCAN, on a fixed mesh of 12×8. With G₁ and G₂ the perfect crystals' ballistic conductances, the specific resistance is 1/G − (1/G₁ + 1/G₂)/2, a formula that takes the arriving electrons' directions to be randomised. 1 fΩ m² is 10⁻¹⁵ Ω m². The junction is one boundary of the periodic cell, cut midway to the next on each side, and not relaxed again. The program's second, refined self-consistent run was left out.", "structure_found_by": "The clean boundary is the lowest that r²SCAN relaxed after a search on learned potentials. The learned potential PET-MAD relaxed one O atom in each of 159 of the boundary's holes, which gave 136 unlike sites that lie within 4 Å of its plane and beside a disturbed atom. This series takes that potential's three lowest, and others spread evenly over its ranks. This one was number 3 from the lowest, and r²SCAN relaxed it, with no annealing. The guests repeat with the cell.", "tests": "For three lone O and C atoms at such boundaries in Ru and Cu, finer meshes at the boundary changed the segregation energy by at most 0.025 eV (2.5%). A finer sum over k-points, with 15 Å of each crystal in place of 11, changed the added resistance by at most 3% of itself. Thicker grains weren't tested with a guest. Without one, grains about 1.7 times as thick changed the resistance by 7% in MoSi2, by 4% in Cu and by under 2% in seven other conductors. On 15 ordered grain boundaries in 11 conductors, 25 Å of each crystal in the slab changed the resistance by at most 0.5%. As a second code, SIESTA with TBtrans repeated 21 of our smaller general boundaries and faults in PBEsol, on the same structures and by the same formula. Of those, 9 had guests, and all were drawn at random. Our DFT code's whole resistance differed from SIESTA's by a median 0.9%, and by at most 19%.", "lab_check": "We found no usable measurement of what a known amount of an impurity adds to a boundary's resistance. On elemental metals' clean boundaries this method missed its lab check, as in earlier studies, since real polycrystals resisted up to several times as much. These energies haven't been compared with measurements.", "geometry": {"chosen": "At random, from the boundaries with unlike planes on the two sides that fit a small periodic cell, are turned by over 15° and lie over 10° from a symmetric one. It stands for a general boundary, but isn't a draw from a real film's.", "lower grain": {"plane": "(10 -9 -1 7)", "along_x": "[-1 -4 5 -3]"}, "upper grain": {"plane": "(5 -11 6 7)", "along_x": "[-4 -1 5 -3]"}, "disorientation_deg": 22, "that_smallest_equivalent_rotation's_axis_from_the_boundary's_normal_deg": 68, "largest_strain_of_either_grain_in_the_plane_percent": 0.0, "r²SCAN_lattice_constants_A": [2.704, 2.704, 4.262]}, "doubts": ["Some of these results are doubtful; see the notes after them."], "guests_per_nm2": 0.84, "segregation_energy_eV": {"r²SCAN": -2.38, "PBEsol": -2.52, "RPBE": -2.21}, "resistance": {"r²SCAN": {"specific_resistance_fOhm_m2": 0.641, "conductance_per_fOhm_m2": 0.7872, "perfect_crystal's_ballistic_conductance_per_fOhm_m2": {"lower grain": 1.57, "upper grain": 1.61}, "percent_of_channels_reflected": {"lower grain": 49.9, "upper grain": 51.1}, "percent_that_must_reflect_for_want_of_a_channel_at_the_same_wavevector_of_this_cell": {"lower grain": 2.0, "upper grain": 4.0}, "change_in_the_resistance_on_every_other_k_point_percent": 0.1}, "PBEsol": {"specific_resistance_fOhm_m2": 0.646, "conductance_per_fOhm_m2": 0.7823, "perfect_crystal's_ballistic_conductance_per_fOhm_m2": {"lower grain": 1.56, "upper grain": 1.6}, "percent_of_channels_reflected": {"lower grain": 49.9, "upper grain": 51.1}, "percent_that_must_reflect_for_want_of_a_channel_at_the_same_wavevector_of_this_cell": {"lower grain": 2.0, "upper grain": 5.0}, "change_in_the_resistance_on_every_other_k_point_percent": 0.2}, "LAK": {"specific_resistance_fOhm_m2": 0.644, "conductance_per_fOhm_m2": 0.7862, "perfect_crystal's_ballistic_conductance_per_fOhm_m2": {"lower grain": 1.57, "upper grain": 1.61}, "percent_of_channels_reflected": {"lower grain": 50.0, "upper grain": 51.2}, "percent_that_must_reflect_for_want_of_a_channel_at_the_same_wavevector_of_this_cell": {"lower grain": 2.0, "upper grain": 4.0}, "change_in_the_resistance_on_every_other_k_point_percent": 0.3}}, "its_range_across_methods_as_percent_of_their_mean": 0.7, "resistivity_that_one_such_boundary_across_a_line_every_10_nm_would_add_uOhm_cm": {"r²SCAN": 6.41, "PBEsol": 6.46, "LAK": 6.44}, "the_clean_boundary": {"r²SCAN_energy_J_m2": 2.03, "specific_resistance_fOhm_m2": {"r²SCAN": 0.662, "PBEsol": 0.668, "LAK": 0.664}}, "added_resistance": {"fOhm_m2": {"r²SCAN": -0.021, "PBEsol": -0.022, "LAK": -0.02}, "as_percent_of_the_clean": {"r²SCAN": -3.2, "PBEsol": -3.3, "LAK": -3.0}, "agreement": "Every method has the resistance fall.", "fOhm_m2_on_every_other_k_point": {"r²SCAN": -0.018, "PBEsol": -0.019, "LAK": -0.017}}, "the_boundary": {"about": "In r²SCAN, against the perfect crystal with as many atoms. An atom is disturbed if its dozen or so nearest neighbours lie, as a root mean square, over 0.26 Å from their places on either side. Those counts, the distances and the holes are of the host's atoms alone. A guest's neighbours reach to 1.25 times its shortest bond to another element, allowing for the atoms' sizes.", "guests": [{"height_over_the_boundary's_plane_A": 0.5, "neighbours_A": [["Ru", 2.03], ["Ru", 2.07], ["Ru", 2.11], ["Ru", 2.14], ["Ru", 2.22]], "Voronoi_volume_A3": 10.6, "Bader_charge_e": -0.98}], "the_guest_in_the_bulk": {"sort": "an added atom", "neighbours_A": [["Ru", 1.88], ["Ru", 1.91], ["Ru", 1.91], ["Ru", 1.91]], "Voronoi_volume_A3": 9.9, "Bader_charge_e": -0.98}, "farthest_that_a_host_atom_moved_A": 0.38, "with_the_guests": {"repeat's_area_A2": 118.5, "excess_volume_A3_per_A2": 0.31, "disturbed_atoms_per_nm2": 32.1, "thickness_of_their_layer_A": 5.1, "change_in_pairs_within_3.24_A_per_nm2": {"Ru–Ru": -15.2}, "shortest_distances_A": {"Ru–Ru": {"here": 2.39, "in_the_bulk": 2.64}}, "roomiest_hole's_distance_to_its_atoms_A": {"here": 2.12, "in_the_bulk": 1.89}}, "clean": {"repeat's_area_A2": 118.5, "excess_volume_A3_per_A2": 0.27, "disturbed_atoms_per_nm2": 32.1, "thickness_of_their_layer_A": 5.0, "change_in_pairs_within_3.24_A_per_nm2": {"Ru–Ru": -13.5}, "shortest_distances_A": {"Ru–Ru": {"here": 2.38, "in_the_bulk": 2.64}}, "roomiest_hole's_distance_to_its_atoms_A": {"here": 2.12, "in_the_bulk": 1.89}}}, "structure": {"repeat_in_the_plane_A": [[8.3278, 0.0, 0.0], [3.4715, 14.2352, 0.0]], "lower_crystal": {"fills_the_heights_below_A": 0.0, "vectors_A": [[-8.3278, 0.0, 0.0], [-3.4715, -14.2352, 0.0], [-2.1951, 1.5626, 0.2277]], "atoms_A": [["Ru", 7.104, 7.653, -0.095], ["Ru", 6.452, 6.411, 2.144]]}, "atoms_between_A": [["Ru", 4.682, 6.591, 0.109], ["Ru", 4.903, 9.236, 0.15], ["Ru", 2.497, 8.153, 0.326], ["Ru", 2.72, 10.796, 0.38], ["Ru", 8.657, 9.71, 0.538], ["Ru", 8.859, 12.346, 0.58], ["Ru", 6.454, 11.281, 0.787], ["Ru", 6.651, 13.898, 0.816], ["Ru", 4.238, 12.845, 1.033], ["Ru", 0.975, 1.23, 1.042], ["Ru", 6.911, 0.151, 1.244], ["Ru", 7.123, 2.784, 1.281], ["Ru", 4.714, 1.712, 1.457], ["Ru", 4.902, 4.335, 1.458], ["Ru", 2.491, 3.286, 1.683], ["Ru", 2.713, 5.93, 1.741], ["Ru", 8.64, 4.861, 1.922], ["Ru", 8.851, 7.511, 1.965], ["Ru", 6.447, 6.394, 2.081], ["Ru", 6.682, 9.027, 2.13], ["Ru", 4.265, 7.979, 2.373], ["Ru", 4.472, 10.626, 2.436], ["Ru", 10.389, 9.553, 2.654], ["Ru", 10.63, 12.195, 2.731], ["Ru", 8.227, 11.057, 2.781], ["Ru", 8.447, 13.747, 2.87], ["Ru", 6.004, 12.676, 3.067], ["Ru", 2.73, 1.054, 3.091], ["Ru", 8.873, 2.627, 3.365], ["Ru", 0.344, -0.01, 3.374], ["Ru", 6.647, 4.212, 3.471], ["Ru", 6.484, 1.556, 3.604], ["Ru", 4.255, 3.081, 3.67], ["Ru", 4.494, 5.711, 3.695], ["Ru", 2.085, 4.684, 3.972], ["Ru", 2.261, 7.338, 4.006], ["Ru", 8.171, 6.258, 4.174], ["Ru", 6.024, 7.72, 4.284], ["Ru", 6.228, 10.369, 4.329], ["Ru", 8.416, 8.889, 4.342], ["Ru", 3.785, 9.401, 4.653], ["Ru", 4.062, 12.012, 4.787], ["Ru", 7.834, 12.369, 4.894], ["Ru", 10.198, 13.571, 5.087], ["Ru", 10.013, 10.96, 5.089], ["Ru", 4.478, 0.833, 5.169], ["Ru", 2.259, 2.407, 5.272], ["Ru", 5.621, 13.98, 5.346], ["Ru", 8.342, 4.065, 5.516], ["Ru", 5.981, 3.083, 5.691], ["Ru", 4.014, 7.119, 5.864], ["Ru", 3.865, 4.437, 5.873], ["Ru", 8.212, 1.328, 5.972], ["Ru", 6.22, 5.666, 6.082], ["Ru", 9.747, 6.292, 6.236], ["Ru", 5.824, 8.95, 6.417], ["Ru", 10.271, 8.829, 6.49], ["Ru", 6.114, 11.591, 6.59], ["Ru", 3.689, 10.728, 7.037], ["Ru", 8.232, 13.224, 7.094], ["Ru", 7.917, 7.991, 7.103], ["O", 1.578, 1.94, 7.132], ["Ru", 1.718, 4.034, 7.345], ["Ru", 4.289, 13.255, 7.401], ["Ru", 5.537, 1.438, 7.423], ["Ru", 8.466, 10.667, 7.618], ["Ru", 7.436, 3.21, 7.867], ["Ru", 3.049, 0.679, 7.874], ["Ru", 3.571, 5.744, 7.903], ["Ru", 4.072, 8.332, 8.155], ["Ru", 10.358, 12.422, 8.196], ["Ru", 8.083, 5.689, 8.212], ["Ru", 3.808, 3.185, 8.499], ["Ru", 6.067, 10.003, 8.647], ["Ru", 7.598, 0.724, 8.717], ["Ru", 9.999, 7.409, 8.72], ["Ru", 5.737, 4.901, 8.945], ["Ru", 6.689, 12.505, 8.983], ["Ru", 10.626, 9.954, 9.1], ["Ru", 1.298, 2.415, 9.279], ["Ru", 6.286, 7.45, 9.361], ["Ru", 8.677, 14.158, 9.514], ["Ru", 4.293, 11.644, 9.617], ["Ru", 1.931, 4.982, 9.718], ["Ru", 8.258, 9.129, 9.806], ["Ru", 5.892, 2.446, 9.897], ["Ru", 4.955, 14.153, 10.033], ["Ru", 3.908, 6.672, 10.213], ["Ru", 8.874, 11.649, 10.247], ["Ru", 7.871, 4.106, 10.354], ["Ru", 4.531, 9.181, 10.583], ["Ru", 3.483, 1.602, 10.587], ["Ru", 8.482, 6.651, 10.732], ["Ru", 10.869, 13.326, 10.761], ["Ru", 4.13, 4.127, 10.979], ["Ru", 6.5, 10.867, 11.057], ["Ru", 8.068, 1.617, 11.215], ["Ru", 2.122, 8.344, 11.253], ["Ru", 6.093, 5.835, 11.454], ["Ru", 7.147, 13.383, 11.477], ["Ru", 2.767, 10.87, 11.644], ["Ru", 1.716, 3.322, 11.714], ["Ru", 6.725, 8.348, 11.858], ["Ru", 5.66, 0.824, 11.965], ["Ru", 4.736, 12.553, 12.149], ["Ru", 2.363, 5.869, 12.172], ["Ru", 8.683, 10.043, 12.356], ["Ru", 6.321, 3.357, 12.372], ["Ru", 1.922, 0.827, 12.58], ["Ru", 4.327, 7.558, 12.659], ["Ru", 9.349, 12.571, 12.792], ["Ru", 8.285, 5.051, 12.861], ["Ru", 4.968, 10.088, 13.056], ["Ru", 3.903, 2.534, 13.074], ["Ru", 8.922, 7.578, 13.262], ["Ru", 7.85, 0.032, 13.299], ["Ru", 4.557, 5.062, 13.492], ["Ru", 6.943, 11.767, 13.548], ["Ru", 8.506, 2.56, 13.725], ["Ru", 2.561, 9.263, 13.754], ["Ru", 4.127, 0.06, 13.966], ["Ru", 6.524, 6.756, 13.977], ["Ru", 3.215, 11.784, 14.17], ["Ru", 2.15, 4.25, 14.228], ["Ru", 7.167, 9.283, 14.393], ["Ru", 6.1, 1.749, 14.453], ["Ru", 2.793, 6.785, 14.643], ["Ru", 5.189, 13.474, 14.671], ["Ru", 6.749, 4.276, 14.869], ["Ru", 9.136, 10.974, 14.888], ["Ru", 2.376, 1.769, 15.087], ["Ru", 4.763, 8.473, 15.132], ["Ru", 9.79, 13.5, 15.312], ["Ru", 8.714, 5.963, 15.354], ["Ru", 5.413, 11.001, 15.552], ["Ru", 4.344, 3.458, 15.588]], "upper_crystal": {"fills_the_heights_above_A": 15.677, "vectors_A": [[-8.3278, 0.0, 0.0], [-3.4715, -14.2352, 0.0], [-4.3766, -2.5046, 0.2277]], "atoms_A": [["Ru", 10.896, 9.262, 13.761], ["Ru", 9.367, 8.491, 15.772]]}}, "notes_on_the_results": {"doubts": ["The host has changed its form, which the added resistance includes. With the guests taken out again, r²SCAN relaxes it to 0.03 eV a repeat above the clean form, where it has 0.64 fΩ m² against the clean form's 0.662."]}, "run_times": ["relaxations of the guest in the boundary's holes, on the learned potential PET-MAD (272 atoms): 1,185 s on 32 vCPUs (AMD EPYC).", "r²SCAN relaxation of the boundary with its guest, in our DFT code (272 atoms): 20 s on one H200.", "r²SCAN single points of the grains' perfect crystals, in our DFT code, 2 runs (2 atoms): 7 to 12 s each on one H200.", "r²SCAN relaxation of the clean boundary, in our DFT code (270 atoms): 11 s on one H200.", "relaxations of the guest in the perfect crystal's holes, on the learned potential PET-MAD (145 atoms): 95 s on 16 vCPUs (Intel Xeon).", "r²SCAN relaxation of the guest in the perfect crystal, in our DFT code, 3 runs (144 to 145 atoms): 184 to 344 s each on 16 vCPUs (AMD EPYC).", "r²SCAN single point of the perfect supercell, in our DFT code (144 atoms): 56 s on 16 vCPUs (AMD EPYC).", "r²SCAN single point of the guest in the perfect crystal, in our DFT code (145 atoms): 90 s on one H200.", "r²SCAN single point of the perfect supercell, in our DFT code (144 atoms): 72 s on one H200.", "PBEsol relaxation of the bulk, in our DFT code (2 atoms): 8 s on 16 vCPUs (AMD EPYC).", "PBEsol single point of the guest in the perfect crystal, in our DFT code (145 atoms): 56 s on one H200.", "PBEsol single point of the perfect supercell, in our DFT code (144 atoms): 40 s on one H200.", "RPBE relaxation of the bulk, in our DFT code (2 atoms): 9 s on 16 vCPUs (AMD EPYC).", "RPBE single point of the guest in the perfect crystal, in our DFT code (145 atoms): 57 s on one H200.", "RPBE single point of the perfect supercell, in our DFT code (144 atoms): 44 s on one H200.", "r²SCAN single point of the bicrystal with its guests, in our DFT code (272 atoms): 177 s on one H200.", "PBEsol single point of the bicrystal with its guests, in our DFT code (272 atoms): 102 s on one H100.", "PBEsol single points of the grains' perfect crystals, in our DFT code (2 atoms): 11 s on one H200.", "RPBE single point of the bicrystal with its guests, in our DFT code (272 atoms): 98 s on one H200.", "RPBE single points of the grains' perfect crystals, in our DFT code (2 atoms): 26 s on one H200.", "r²SCAN single point of the bicrystal, in our DFT code (270 atoms): 165 s on one H200.", "PBEsol single point of the bicrystal, in our DFT code (270 atoms): 92 s on one H200.", "RPBE single point of the bicrystal, in our DFT code (270 atoms): 92 s on one H200.", "r²SCAN transmission in our DFT code, 3 runs (399 to 400 atoms): 444 to 459 s each on one H200.", "PBEsol transmission in our DFT code, 2 runs (399 to 400 atoms): 394 to 405 s each on one H200.", "LAK transmission in our DFT code, 2 runs (399 to 400 atoms): 567 to 570 s each on one H200.", "r²SCAN relaxation of the boundary with its guests taken out again, in our DFT code (270 atoms): 25 s on one H200."]}